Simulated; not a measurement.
{"formula": "SnNb5Se8", "space_group": "C2/m", "property": "orbital make-up of the electronic states", "method": {"name": "r²SCAN, with Löwdin's projections of the states", "program": "our DFT code", "known_error": "In our tests on 61 crystals, our DFT code and VASP agreed within 0.05 eV on a centre and 1 point on a share nine times in ten, but another choice of orbitals often changes a share by 10 to 60% of itself, and typically moves a centre by 0.1 eV, or by 0.3 for an early metal's d and 0.7 for a metal's p."}, "notes": ["Our DFT code projects the states on free atoms' orbitals, made orthogonal by Löwdin's method, and our own script averages over energy, so counts and shares are approximate.", "A shell's centre is the mean energy of the middle 80% of its filled states, over all its element's atoms, and its marks are the means around their 10% and 90% points. Its count includes its share of the bonds, so a formally empty shell has one too.", "Energies are from the Fermi level, and states are counted down to −17 eV. A shell may have gaps between its marks, so its centre is a mean and needn't be a level. Weight in a distant band can pull a mark far out, and the centre too.", "Densities of states are of both spins, and are converged to about 5%, except beside narrow peaks and in dips. Those at the Fermi level are averaged over about 0.1 eV, so beside a steep edge they take in its tail.", "The rest of the states lies in shells that aren't named, such as most elements' outer s, or in no orbital, as between the atoms. Most metals' empty p shells aren't projected on, so their neighbours' counts and shares take in part of that weight.", "These states are calculated without spin–orbit coupling, which would split Se 4p and Sn 5p."], "structure": {"cell": {"a": 18.653, "b": 3.451, "c": 9.376, "beta": 103.19}, "sites": [["Sn", "2a", 0, 0, 0], ["Nb", "2d", 0, 0.5, 0.5], ["Nb", "4i", 0.1404, 0, 0.5015], ["Nb", "4i", 0.2128, 0, 0.8722], ["Se", "4i", 0.0691, 0, 0.6992], ["Se", "4i", 0.2597, 0, 0.3402], ["Se", "4i", 0.3493, 0, 0.9908], ["Se", "4i", 0.4146, 0, 0.6904]], "relaxed_in": "r²SCAN", "starting_structure": "a calculated one from the Materials Project"}, "values": {"filled_shells": {"Sn 5s": {"electrons_per_atom": 1.9, "centre_eV": -6.86, "lower_mark_eV": -8.6, "upper_mark_eV": -3.5}, "Sn 5p": {"electrons_per_atom": 1.8, "centre_eV": null, "lower_mark_eV": null, "upper_mark_eV": -0.4}, "Nb 4d": {"electrons_per_atom": 4.2, "centre_eV": -2.97, "lower_mark_eV": null, "upper_mark_eV": -0.5}, "Se 4p": {"electrons_per_atom": 4.3, "centre_eV": -4.07, "lower_mark_eV": -6.0, "upper_mark_eV": -2.1}}, "states_at_the_fermi_level_per_eV_per_atom": 0.37, "mean_states_per_eV_per_atom_in_ranges_from_the_fermi_level": {"−1.5 to 0 eV": 0.47, "−0.3 to 0 eV": 0.39, "0 to 0.3 eV": 0.41, "0 to 1.5 eV": 0.61}, "shares_at_the_fermi_level_percent": {"Nb 4d": 74, "Se 4p": 16, "Sn 5p": 6, "the rest": 4}, "states_at_the_fermi_level_per_eV_per_atom_of_its_element": {"Sn 5s": 0.015, "Sn 5p": 0.29, "Nb 4d": 0.77, "Se 4p": 0.1}}, "ground_state": {"method": "r²SCAN", "program": "our DFT code", "energy_above_hull_meV_per_atom": 115, "magnetic_order": "none"}, "notes_on_the_results": {"notes": ["Part of Sn 5p lies far down, among the s bands, which pull its lower mark down to −10.5 eV, and can pull its centre too, which comes out at −3.45 eV, so neither is given as a value.", "Part of Nb 4d lies far down, among the s bands, which pull its lower mark down to −8.1 eV, so that isn't given as a value.", "Within 1.5 eV of the Fermi level the density of states, per eV and atom and averaged over about 0.1 eV, is highest (0.96) at +0.70 eV. Within 1.5 eV of the Fermi level it is lowest (0.29) at +0.35 eV."]}, "run_times": {"this_property": ["Our DFT code, r²SCAN single point with density of states (14 atoms, 484 k-points, 2,888-point k-mesh for the density of states, spin-polarised): 5.3 min on 16 vCPUs (AMD EPYC)."]}}